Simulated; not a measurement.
{"formula": "CaNb2Rh3", "space_group": "P4/mmm", "property": "Bader charges", "method": {"name": "r²SCAN, with Bader's analysis of the density", "program": "our DFT code", "known_error": "In our tests on over 100 crystals, our DFT code's and VASP's mean charges of an element differed by 0.01 e in the median, and by about 0.3 e at most, in perchlorates, where our DFT code's match a calculation with all the electrons."}, "notes": ["Sites are numbered by element in the order of the structure's list, and are given only where an element's atoms differ by 0.05 e or more.", "A Bader charge is not an oxidation state: in a salt it's usually smaller, and in an alloy it also counts how the atoms share the space.", "Our own script averages the atoms' charges, and gives any maximum of the density on a bond between two like atoms of a non-metal or metalloid to those atoms.", "Electrons between the atoms, as in an electride, count as an atom's unless the density has a maximum there."], "structure": {"cell": {"a": 3.139, "c": 10.701}, "sites": [["Ca", "1a", 0, 0, 0], ["Nb", "2g", 0, 0, 0.3427], ["Rh", "1d", 0.5, 0.5, 0.5], ["Rh", "2h", 0.5, 0.5, 0.2093]], "relaxed_in": "r²SCAN", "starting_structure": "a calculated one from the Alexandria database"}, "values": {"mean_charges_e": {"Ca": 1.29, "Nb": 1.28, "Rh": -1.28}, "charges_of_unlike_sites_e": {"Rh1": -1.15, "Rh2": -1.35}, "mean_basin_volumes_Å3": {"Ca": 13.6, "Nb": 13.3, "Rh": 21.7}}, "ground_state": {"method": "r²SCAN", "program": "our DFT code", "energy_above_hull_meV_per_atom": 69, "magnetic_order": "none"}, "run_times": {"this_property": ["Our DFT code, r²SCAN single point with Bader charges (6 atoms, 864 k-points): 14 s on 4 vCPUs (AMD EPYC)."]}}